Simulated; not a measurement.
{"formula": "Zr4FeGa", "space_group": "P4/mcc", "property": "magnetocrystalline anisotropy and orbital moments", "method": {"name": "r²SCAN with spin–orbit coupling, in the projected form, by second variation, summed by tetrahedra", "program": "dft", "known_error": "On 20 ferromagnetic metals in our tests, given their measured structures and orders, it had the measured easy direction for 16 and the anisotropy constant within a factor of two for 10, but another order can reverse its sign. r²SCAN has no unique form for spins that can tilt. On 60 random magnets with small cells, in the DFT code but with smearing, older PAW data and coarser k-meshes, the spin–orbit part in its multicollinear form, which we trust less, differed from the projected form's by a median of 21%, and had the other sign for 6. In the projected form, second variation came within 10% of self-consistent runs for 56 of the 58 of those that had both."}, "notes": ["The anisotropy is for 0 K, and includes the dipolar energy. We haven't tested the orbital moments against measurements.", "The remaining notes are on the crystal's structure and ground state.", "r²SCAN puts the magnetic metals Cr, Fe and Co too low in energy beside many of their compounds, so one that has been made can seem unstable, most of all where that element is among its competing phases.", "r²SCAN can give a metal moments that are too large, or that the real one lacks, and can choose the wrong order."], "structure": {"cell": {"a": 6.668, "c": 5.336}, "sites": [["Zr", "8m", 0.1532, 0.3335, 0], ["Fe", "2a", 0, 0, 0.25], ["Ga", "2c", 0.5, 0.5, 0.25]], "relaxed_in": "r²SCAN", "starting_structure": "a calculated one from the Alexandria database"}, "values": {"anisotropy_constant_MJ_per_m3": -0.75, "anisotropy_energy_meV_per_magnetic_atom": -0.55, "easy_plane_at_right_angles_to": "c", "direction_is_clear_of_the_k_point_error": true, "spin_magnetisation_T": 0.11, "orbital_moments_μB": {"spins along c": {"Zr": -0.004, "Fe": 0.038}, "spins along a": {"Zr": -0.007, "Fe": 0.041}}}, "ground_state": {"method": "r²SCAN", "program": "dft", "energy_above_hull_meV_per_atom": 58, "magnetic_order": "ferromagnetic"}, "notes_on_the_results": {"notes": ["Spin–orbit coupling is added to the collinear state by second variation. In r²SCAN the spin moments within atomic spheres are Zr −0.14, Fe 2.31 μB.", "The spins lie in the plane at right angles to c. Along c they cost 0.55 meV per magnetic atom more, so K = −0.75 MJ/m³, to within about 0.01 from the k-points and how they are summed.", "In meV per magnetic atom, the energy along a less that along c is made of −0.60 from spin–orbit coupling in second variation with smearing, +0.00 from removing the smearing and +0.04 from the dipolar fields between the atoms (without a sample's shape). Half the change in each element's spin–orbit energy is Zr −0.33, Fe −0.26, Ga −0.01. That splits what two elements cause together equally between them, and would add up to the first part if second order were exact.", "Orbital moments are means over a site's atoms, projected on orthogonalised (Löwdin) atomic orbitals, in second variation, and positive where parallel to the atom's spin.", "The anisotropy field 2|K|/M would be 16.6 T, but no field, magnetic hardness or energy product is given as a value where μ₀M is under 0.2 T.", "The dipolar part is summed over the spin density of the run without spin–orbit coupling. It leaves out each atom's field on itself, taking an atom to be all the points that lie nearest to it. With touching spheres as the atoms, it would be +0.05 meV per magnetic atom, in place of +0.04.", "In its projected form, r²SCAN sees the spin density only along the direction that is being tested, so a tilt of the spins away from that direction has no exchange field.", "The finest k-mesh has 1,792 points. The directions' energies are summed on it by tetrahedra, which have no smearing but converge more slowly with the k-mesh. The density, the spin and orbital moments and the elements' shares have a Gaussian smearing of 0.1 eV. The PAW data and the cutoff, of 561 eV, are the defaults of the DFT code."]}, "run_times": {"this_property": ["r²SCAN single point (12 atoms, 224 k-points, spin-polarised): 33 s on 4 vCPUs (Intel Xeon).", "NumPy and SciPy, dipolar sum over the spin density: 7 s on 4 vCPUs (Intel Xeon).", "r²SCAN single point with force-theorem magnetic anisotropy, continued from the converged state (12 atoms, 224 k-points, 1,792-point k-mesh for the non-self-consistent bands, spin-polarised): 4.0 min on 4 vCPUs (Intel Xeon).", "Together these used 18 vCPU-minutes."]}}